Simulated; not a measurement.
{"formula": "Li2ZrCl6", "space_group": "R-3", "property": "effective masses", "method": {"name": "r²SCAN+rVV10 without spin–orbit coupling or phonons, as the bare bands' conductivity masses, averaged over each edge's carriers at 300 K", "program": "The DFT code and BoltzTraP2 26.3.1"}, "notes": ["A carrier's mass is the harmonic mean over directions.", "The distance to the next band is the least at one k-point, among the states within 0.1 eV of the edge.", "Coordinates of k are in the reciprocal axes of the conventional cell.", "The remaining notes are on the crystal's structure and ground state.", "The gap of a halide in r²SCAN+rVV10 is typically 25 to 35% too narrow, by our tests."], "caution": "Some of these results are doubtful; see the notes after them.", "values": {"electron_mass_mₑ": 5.1, "electron_masses_by_direction_mₑ": {"in the ab plane": 3.6, "along c": 25}, "electron_density_of_states_mass_mₑ": 11, "effective_density_of_conduction_states_at_300_K_per_cm3": 9.5e+20, "conduction_bottom_at": "zone-boundary point k = (0.5, 0, 0.5)", "distance_to_the_next_conduction_band_eV": 0.01, "hole_mass_mₑ": 1.7, "hole_masses_by_direction_mₑ": {"in the ab plane": 4.7, "along c": 0.77}, "hole_density_of_states_mass_mₑ": 3.6, "effective_density_of_valence_states_at_300_K_per_cm3": 1.7e+20, "valence_top_at": "Γ", "distance_to_the_next_valence_band_eV": 0.09}, "structure": {"cell": {"a": 6.308, "c": 17.493}, "sites": [["Li", "6c", 0, 0, 0.3331], ["Zr", "3a", 0, 0, 0], ["Cl", "18f", 0.0009, 0.3246, 0.0798]], "relaxed_in": "r²SCAN+rVV10", "starting_structure": "a calculated one, made by putting other elements into a structure from the Materials Project or the Crystallography Open Database and relaxing it with the learned potential PET-OMat"}, "ground_state": {"method": "r²SCAN+rVV10", "program": "dft", "energy_above_hull_meV_per_atom": 0, "magnetic_order": "none"}, "notes_on_the_results": {"on_the_method": {"known_error": "We have no test on bands as narrow as its electrons', whose masses depend strongly on the functional, and whose real carriers often hop as small polarons, while in our tests the holes' masses of nine semiconductors were 13% off HSE06's."}}, "run_times": {"this_property": ["r²SCAN+rVV10 single point with band energies, 2 runs (9 atoms, 4×4×4 k-mesh): 6 s (bands at 1 k-point) and 12 s (bands at 56 k-points) on 4 vCPUs (Intel Xeon).", "r²SCAN+rVV10 single point with band energies, 4 runs (9 atoms, 4×4×4 k-mesh): from 5 s to 10 s (both of those: bands at 320 k-points) on 16 vCPUs, summing to 32 s.", "BoltzTraP2, band interpolation and Boltzmann transport (9 atoms, 10 bands, 521 irreducible k-points): 8 s on 4 vCPUs (Intel Xeon).", "Together these used 10 vCPU-minutes."]}}